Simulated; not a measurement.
{"formula": "InAlO2", "space_group": "R-3m", "property": "lattice thermal conductivity", "of": {"temperature_K": 600}, "method": {"name": "the phonons' Boltzmann equation with three-phonon, four-phonon and isotope scattering but none by electrons, and wave-like tunnelling between branches, on forces from r²SCAN", "program": "The DFT code, phono3py 4.13 and FourPhonon 1.3, with our own scripts for the force constants", "known_error": "In our test of r²SCAN near 300 K on 44 crystals that are bonded in three dimensions, it lay typically 13% above single crystals' measured values and 50% above polycrystals', and one in ten was off by a factor of 2. None of those was a metal or a magnet, or held hydrogen."}, "notes": ["The conductivity is a mean over directions, for the perfect lattice as it is at 0 K, whether or not that survives to this temperature.", "The force constants were fitted to the forces in 108 randomly displaced supercells, without the long-range forces of Born charges, which need a gap.", "In r²SCAN the crystal has no gap, or one of under 0.1 eV. Heat that electrons carry, which is most of a good metal's, is left out, and so is their scattering of phonons. In our test, InAs, InSb and black phosphorus, whose calculated gaps are under 0.1 eV, came within 13% of their measured conductivities. Cu, TiC and θ-TaN came within 15% of the lattice's part in published calculations that have that scattering, but W was 4 times as high. Al was about 2 to 3.5 times as high as published even without it. TiN, HfN, TaC and NbC, which were checked for their high values, were 4 to 9 times as high as published lattice parts.", "The strongest bonds set the cubic forces' share, which says little of a loosely held atom.", "The carriers' medians are weighted by the heat that each mode carries, and that of the free path needn't be the product of the other two. These medians follow whichever modes still carry the heat, so more scattering can raise them.", "Branches are counted from the lowest at each wavevector.", "The phonons' mesh has 3,969 wavevectors, and a listed mode's share of the heat is that of all its equivalent wavevectors together. The modes nearest Γ also stand for the longer waves that the mesh misses, so their shares, and those of the lowest frequencies, depend on the mesh. The four-phonon rates are sampled at random, so the lifetime and share of a mode that is scattered mostly that way can be far off.", "Tunnelling between branches is in the conductivity, and is left out of the shares of the heat and of the medians.", "The grains' walls are taken to scatter every phonon. The values by axis within one grain include tunnelling.", "The crystal is taken as perfectly ordered, and any mixing of its elements on one kind of site, as in a solid solution, would usually lower the conductivity, and greatly if their masses differ widely.", "The heat capacity and the diffusivity too are the vibrations' alone.", "The supercells' electrons are smeared by 0.2 eV, which weakens any anomaly that comes from the Fermi surface.", "Wavevectors q are in the reciprocal axes of the conventional cell."], "caution": "Some of these results are doubtful; see the notes after them.", "values": {"conductivity_W_per_m_K": 15, "conductivity_by_axis_W_per_m_K": {"a": 18, "b": 18, "c": 9.8}, "isotopically_pure_conductivity_W_per_m_K": 15, "conductivity_in_100_nm_grains_W_per_m_K": 11, "conductivity_by_axis_within_one_100_nm_grain_W_per_m_K": {"a": 14, "b": 14, "c": 4.2}, "frequency_below_which_heat_is_carried_in_100_nm_grains_cm-1": {"50%": 162, "90%": 414}, "percent_of_heat_by_the_lowest_three_branches_in_100_nm_grains": 43, "lattice_thermal_diffusivity_mm2_per_s": 4.7, "isochoric_heat_capacity_MJ_per_m3_K": 3.26, "heat_carriers": {"median_free_path_nm": 17, "median_speed_km_per_s": 4.2, "median_lifetime_ps": 4.1, "percent_of_heat_capacity_that_carries_half_the_heat": 2.6}, "frequency_below_which_heat_is_carried_cm-1": {"50%": 112, "90%": 372}, "percent_of_heat_by_frequency_cm-1": {"0 to 50": 21, "50 to 100": 24, "100 to 150": 16, "150 to 200": 10, "200 to 250": 5, "250 to 300": 5, "300 to 350": 7, "350 to 400": 6, "400 to 450": 3, "450 to 500": 2, "over 500": 3}, "percent_of_heat_by_branch": {"1": 15, "2": 23, "3": 19, "4": 11, "5": 16, "6": 9, "7 to 12": 7}, "modes_that_carry_the_most_heat": [{"branch": 1, "at": "q = (1/21, 0, 0)", "equivalent_wavevectors": 6, "frequency_cm-1": 20, "speed_km_per_s": 3.1, "lifetime_ps": 290, "percent_of_heat": 4.9}, {"branch": 1, "at": "q = (0, 0, 1/3)", "equivalent_wavevectors": 2, "frequency_cm-1": 17, "speed_km_per_s": 2.8, "lifetime_ps": 500, "percent_of_heat": 2.2}, {"branch": 2, "at": "q = (0, 0, 1/3)", "equivalent_wavevectors": 2, "frequency_cm-1": 17, "speed_km_per_s": 2.8, "lifetime_ps": 500, "percent_of_heat": 2.2}, {"branch": 3, "at": "q = (1/21, 0, 1/3)", "equivalent_wavevectors": 6, "frequency_cm-1": 56, "speed_km_per_s": 6.3, "lifetime_ps": 37, "percent_of_heat": 2.1}, {"branch": 3, "at": "q = (1/21, 0, 0)", "equivalent_wavevectors": 6, "frequency_cm-1": 44, "speed_km_per_s": 6.0, "lifetime_ps": 29, "percent_of_heat": 1.8}, {"branch": 2, "at": "q = (1/21, 1/21, 1/3)", "equivalent_wavevectors": 12, "frequency_cm-1": 54, "speed_km_per_s": 5.3, "lifetime_ps": 26, "percent_of_heat": 1.7}, {"branch": 3, "at": "q = (0, 1/21, 1/3)", "equivalent_wavevectors": 6, "frequency_cm-1": 55, "speed_km_per_s": 6.6, "lifetime_ps": 28, "percent_of_heat": 1.7}, {"branch": 3, "at": "q = (0, 0, 1/3)", "equivalent_wavevectors": 2, "frequency_cm-1": 49, "speed_km_per_s": 8.5, "lifetime_ps": 37, "percent_of_heat": 1.5}], "heat_capacity_weighted_anharmonic_linewidth_percent_of_frequency": 2.4, "cubic_forces_at_classical_thermal_displacements_percent_of_harmonic": 19, "four_phonon_percent_of_heat_carrying_phonons_scattering": 17, "tunnelling_percent_of_conductivity": 2}, "structure": {"cell": {"a": 2.897, "c": 19.326}, "sites": [["In", "3a", 0, 0, 0], ["Al", "3b", 0, 0, 0.5], ["O", "6c", 0, 0, 0.117]], "relaxed_in": "r²SCAN", "starting_structure": "a calculated one from the Alexandria database"}, "ground_state": {"method": "r²SCAN", "program": "dft", "energy_above_hull_meV_per_atom": 66, "magnetic_order": "none"}, "notes_on_the_results": {"notes": ["These force constants put the top of the spectrum at 704 cm⁻¹, where frozen waves give 798, so the fit is doubtful.", "The conductivity would be 27% higher without four-phonon scattering, and 4% lower in the relaxation-time approximation.", "Our own correction for the longest sound waves, which phono3py's mesh samples poorly, gives 9% of the conductivity.", "By the fitted force constants, the lowest optical mode at Γ is 85 cm⁻¹, moving the atoms mostly perpendicular to c, with 34% of its kinetic energy on In, 34% on O and 32% on Al; and the lowest mode of the waves that double the cell, at q = (0, 0, 3/2), is 49 cm⁻¹, moving the atoms mostly perpendicular to c, with 100% of its kinetic energy on In. A mode can be low because its atoms are heavy, so these shares needn't show which atom is held most loosely.", "A separate calculation of its harmonic spectrum, by frozen waves, found no imaginary mode at its own wavevectors.", "The remaining notes are on the crystal's structure and ground state.", "The ground state's bands, in r²SCAN, touch or overlap only slightly, and that functional can close a real gap."]}, "run_times": {"this_property": ["Drawing of randomly displaced supercells: 1 s on 4 vCPUs (AMD EPYC).", "r²SCAN single point, 100 runs: from 7 s (16 atoms, 108 k-points) to 38 s (32 atoms, 140 k-points) on 16 vCPUs (AMD EPYC), summing to 23 min.", "r²SCAN single point, 12 runs (16 atoms, 100 k-points): 15 to 24 s each on 4 vCPUs (AMD EPYC), summing to 4.0 min.", "phono3py and FourPhonon, phonon Boltzmann transport with three-phonon scattering and randomly sampled four-phonon processes, after a fit of force constants to given forces (4 atoms, 3,969 three-phonon q-points): 4.9 min on 16 vCPUs (AMD EPYC).", "Together these used 7.7 vCPU-hours."]}}